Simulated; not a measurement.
{"material": "amorphous Tm₁O₁.₀₉N₀.₂₇ on Si", "family": "amorphous insulators on silicon, germanium and other cubic channels", "design": {"channel": "Si", "host": "Tm", "guest": null, "share": 0.3, "nitrogen": 0.2}, "what": "one periodic stack of amorphous Tm₁O₁.₀₉N₀.₂₇ and Si(001), with two interfaces", "formula": "Tm48N16O64Si88", "method": "A stack is periodic, with two abrupt interfaces on Si(001), and has no native oxide, interlayer, hydrogen or fixed charge. The insulator has just enough extra anions to take the electrons of the faces' cut bonds. The insulator was melted and quenched between the faces by the learned potential PET-MAD, with every mass set to 25 u, under restraints that keep the channel whole, its back bonds free of anions, the anions apart and the film unpolarised. Then r²SCAN relaxed it for up to about eight steps at one k-point, with the channel's inner planes held, and lined up the two sides by the potentials at their atoms. The insulator's edges are medians over 6 cells of the glass alone, which PET-MAD quenched and r²SCAN relaxed. They are from PBE0 with 1/ε∞ of exact exchange, in one snapshot of PET-MAD's zero-point and 300 K vibrations. The channel's edges are HSE06's at r²SCAN's lattice, with the valence edge raised as spin–orbit coupling raises r²SCAN's. The code is our DFT code, but for the channel's lattice and spin–orbit shift and the glass's ε∞, which are VASP's.", "check_against_measurements": {"summary": "This method failed its check, against internal photoemission from one group on 12 channels and photoemission from seven groups on silicon. Between channels, a change in the insulator's conduction edge over the channel's valence edge was 0.68 eV off (root mean square), where 0.5 was allowed and predicting no change gives 0.70. A change of insulator was 0.69 eV off for electrons, against 0.64, and 0.87 for holes, against 0.92. Without silica, both were about twice as far off as predicting no change. Against internal photoemission, the conduction edges of insulators other than silica lay 0.5 eV too low on silicon, on average, and 0.5 eV too high on germanium. Barriers for holes were 0.7 eV too high on average, and Al₂O₃'s and HfO₂'s on silicon 0.9 to 2.3 eV too high. Nine of the alloy channels weren't compared, SiGe among them. The channel's gap, which the barrier for electrons subtracts, is unchecked, as are the density, the permittivity and the bonds.", "properties": {}}, "known_limit": "Where our DFT code holds a lanthanide's 4f shell in the core, it uses pslibrary's PAW files with an added f projector. That projector was set by agreement with VASP, so a repeat in VASP isn't wholly independent.", "caveats": ["The potential feels no long-range field, and it sets where the ions near the interface end up, and so the interface's dipole. Melting eight pairs again in r²SCAN moved their mean barriers by up to 0.7 eV, and the standard errors leave that out.", "A stack has a gap if r²SCAN gives it over 0.3 eV at its one k-point. The others are averaged in, and the mean is unsound if they are the majority.", "The learned potential treated Tm as Lu. DFT has Tm with its 4f shell in the core, so the edges leave out any 4f levels.", "By our own rule, a cell is partly crystallised if its cations' strongest Bragg peak is over half a perfect crystal's. Glassy ones have 0.15 to 0.4 of it, and some lie between.", "The hybrid's gaps of these glasses can miss those of real films by about 2 eV either way. Silica's is 9.9 eV against a measured 8.9 (Afanas'ev and Stesmans, 2000)."], "this_stack": {"electron_barrier_ev": 1.629, "hole_barrier_ev": 1.257, "r2scan_gap_at_one_k_point_ev": 1.061}, "mean_of_all_stacks": {"electron_barrier_ev": 1.299, "hole_barrier_ev": 1.587, "percent_with_a_gap": 70.0}, "partly_crystallised": false, "strongest_bragg_peak_of_the_cations": 0.317, "mean_atom_of_the_channel_faces": {"bonds_to_insulator_anions": 2.0, "bonds_to_insulator_cations": 0.0, "bonds_along_the_face": 0.0, "share_with_under_four_bonds": 0.0}, "largest_force_left_ev_angstrom": 0.124, "quench_ps": 13.8, "structure_from_learned_potential": {"lattice_angstrom": [[10.88, 0.0, 0.0], [0.0, 10.88, 0.0], [0.0, 0.0, 30.326]], "sites_fractional": [["Si", 0.0454, 0.0095, 0.4478], ["Si", 0.2424, 0.2276, 0.4434], ["Si", 0.0247, 0.5135, 0.4387], ["Si", 0.22, 0.7333, 0.4462], ["Si", 0.5352, 0.0137, 0.4537], ["Si", 0.7211, 0.239, 0.4571], ["Si", 0.5247, 0.5086, 0.4589], ["Si", 0.6955, 0.7366, 0.4529], ["Si", 0.1343, 0.37, 0.3977], ["Si", 0.3887, 0.116, 0.4056], ["Si", 0.1311, 0.8736, 0.3976], ["Si", 0.375, 0.6152, 0.4099], ["Si", 0.6241, 0.3756, 0.4071], ["Si", 0.8778, 0.1275, 0.4109], ["Si", 0.6204, 0.8762, 0.4018], ["Si", 0.8607, 0.6284, 0.4067], ["Si", 0.9955, 0.2464, 0.3596], ["Si", 0.2584, 0.0024, 0.3577], ["Si", 0.9929, 0.7483, 0.3589], ["Si", 0.2573, 0.5025, 0.358], ["Si", 0.5005, 0.2521, 0.3602], ["Si", 0.7557, 0.0022, 0.361], ["Si", 0.4937, 0.7451, 0.3607], ["Si", 0.7477, 0.4975, 0.3601], ["Si", 0.125, 0.125, 0.3139], ["Si", 0.375, 0.375, 0.3139], ["Si", 0.125, 0.625, 0.3139], ["Si", 0.375, 0.875, 0.3139], ["Si", 0.625, 0.125, 0.3139], ["Si", 0.875, 0.375, 0.3139], ["Si", 0.625, 0.625, 0.3139], ["Si", 0.875, 0.875, 0.3139], ["Si", 0.0, 0.0, 0.2691], ["Si", 0.25, 0.25, 0.2691], ["Si", 0.0, 0.5, 0.2691], ["Si", 0.25, 0.75, 0.2691], ["Si", 0.5, 0.0, 0.2691], ["Si", 0.75, 0.25, 0.2691], ["Si", 0.5, 0.5, 0.2691], ["Si", 0.75, 0.75, 0.2691], ["Si", 0.125, 0.375, 0.2242], ["Si", 0.375, 0.125, 0.2242], ["Si", 0.125, 0.875, 0.2242], ["Si", 0.375, 0.625, 0.2242], ["Si", 0.625, 0.375, 0.2242], ["Si", 0.875, 0.125, 0.2242], ["Si", 0.625, 0.875, 0.2242], ["Si", 0.875, 0.625, 0.2242], ["Si", 0.0, 0.25, 0.1794], ["Si", 0.25, 0.0, 0.1794], ["Si", 0.0, 0.75, 0.1794], ["Si", 0.25, 0.5, 0.1794], ["Si", 0.5, 0.25, 0.1794], ["Si", 0.75, 0.0, 0.1794], ["Si", 0.5, 0.75, 0.1794], ["Si", 0.75, 0.5, 0.1794], ["Si", 0.125, 0.125, 0.1345], ["Si", 0.375, 0.375, 0.1345], ["Si", 0.125, 0.625, 0.1345], ["Si", 0.375, 0.875, 0.1345], ["Si", 0.625, 0.125, 0.1345], ["Si", 0.875, 0.375, 0.1345], ["Si", 0.625, 0.625, 0.1345], ["Si", 0.875, 0.875, 0.1345], ["Si", 0.9992, 0.9979, 0.0907], ["Si", 0.248, 0.2545, 0.0889], ["Si", 0.9972, 0.503, 0.0881], ["Si", 0.2474, 0.7537, 0.0885], ["Si", 0.5015, 0.9991, 0.0856], ["Si", 0.7501, 0.2473, 0.0882], ["Si", 0.4996, 0.5009, 0.0912], ["Si", 0.7466, 0.754, 0.0871], ["Si", 0.1274, 0.3855, 0.0423], ["Si", 0.3667, 0.1266, 0.0429], ["Si", 0.115, 0.8736, 0.043], ["Si", 0.3884, 0.6379, 0.0468], ["Si", 0.6161, 0.3717, 0.0454], ["Si", 0.8729, 0.1129, 0.0445], ["Si", 0.633, 0.8808, 0.0368], ["Si", 0.8698, 0.6249, 0.0414], ["Si", 0.0135, 0.2282, 0.0047], ["Si", 0.2154, 0.0237, 0.0], ["Si", 0.9743, 0.7706, 0.9944], ["Si", 0.2849, 0.5041, 0.0016], ["Si", 0.4731, 0.2705, 0.9985], ["Si", 0.7853, 0.9772, 0.988], ["Si", 0.5233, 0.7343, 0.9939], ["Si", 0.7136, 0.5151, 0.0006], ["Tm", 0.7328, 0.7447, 0.5637], ["O", 0.4978, 0.7985, 0.7136], ["Tm", 0.1182, 0.7897, 0.8111], ["O", 0.321, 0.58, 0.5371], ["Tm", 0.8153, 0.5616, 0.6415], ["O", 0.5284, 0.6557, 0.8505], ["O", 0.0162, 0.8927, 0.7608], ["O", 0.7118, 0.4752, 0.6922], ["O", 0.7489, 0.7891, 0.8754], ["O", 0.9512, 0.6159, 0.6905], ["O", 0.9433, 0.2849, 0.9613], ["O", 0.7643, 0.8232, 0.4921], ["Tm", 0.3645, 0.9385, 0.748], ["O", 0.9715, 0.6574, 0.8184], ["O", 0.299, 0.2969, 0.4867], ["Tm", 0.0635, 0.2082, 0.9016], ["Tm", 0.3513, 0.2317, 0.7298], ["Tm", 0.842, 0.2717, 0.8189], ["O", 0.4557, 0.5742, 0.7612], ["Tm", 0.967, 0.4898, 0.9523], ["N", 0.1115, 0.6287, 0.4652], ["O", 0.907, 0.5508, 0.8903], ["O", 0.2705, 0.5702, 0.9537], ["O", 0.3872, 0.4031, 0.6058], ["O", 0.5539, 0.8171, 0.5694], ["Tm", 0.9384, 0.7562, 0.8918], ["O", 0.7413, 0.1597, 0.6656], ["Tm", 0.7685, 0.1984, 0.5983], ["O", 0.7713, 0.7816, 0.6317], ["O", 0.522, 0.2252, 0.9502], ["O", 0.5138, 0.4203, 0.5038], ["N", 0.8157, 0.3897, 0.5971], ["Tm", 0.103, 0.0977, 0.7005], ["Tm", 0.3041, 0.5961, 0.6075], ["O", 0.7674, 0.7802, 0.7442], ["O", 0.5762, 0.2099, 0.5863], ["Tm", 0.2016, 0.3239, 0.6334], ["N", 0.0088, 0.9315, 0.4943], ["O", 0.3014, 0.7901, 0.5851], ["N", 0.1426, 0.335, 0.5624], ["Tm", 0.5345, 0.0138, 0.5608], ["O", 0.7633, 0.4457, 0.956], ["O", 0.4845, 0.9327, 0.4953], ["O", 0.4661, 0.7761, 0.947], ["Tm", 0.5931, 0.1046, 0.7992], ["O", 0.8663, 0.1818, 0.8856], ["N", 0.881, 0.8677, 0.9667], ["Tm", 0.2578, 0.2646, 0.8175], ["O", 0.9584, 0.7768, 0.5651], ["O", 0.2745, 0.9625, 0.9563], ["N", 0.2223, 0.0936, 0.7666], ["Tm", 0.5458, 0.4625, 0.6463], ["O", 0.3694, 0.3803, 0.9847], ["Tm", 0.0678, 0.4921, 0.8471], ["O", 0.9283, 0.1627, 0.5471], ["O", 0.1417, 0.1254, 0.4656], ["Tm", 0.5792, 0.4094, 0.7586], ["O", 0.7127, 0.2687, 0.7633], ["Tm", 0.0616, 0.7858, 0.703], ["Tm", 0.2889, 0.9709, 0.6305], ["Tm", 0.9159, 0.9253, 0.6125], ["O", 0.3612, 0.8939, 0.8788], ["O", 0.7093, 0.3662, 0.8638], ["O", 0.1052, 0.4056, 0.9127], ["O", 0.0415, 0.6908, 0.9538], ["Tm", 0.0393, 0.0701, 0.8027], ["Tm", 0.3324, 0.6745, 0.7163], ["Tm", 0.686, 0.4709, 0.5429], ["O", 0.5024, 0.0792, 0.7314], ["O", 0.7363, 0.0605, 0.9474], ["N", 0.7966, 0.0603, 0.8059], ["O", 0.275, 0.4498, 0.8459], ["Tm", 0.8297, 0.026, 0.5072], ["O", 0.1155, 0.1314, 0.981], ["Tm", 0.9407, 0.7211, 0.4953], ["Tm", 0.1404, 0.8445, 0.5491], ["Tm", 0.8451, 0.291, 0.7103], ["O", 0.8303, 0.5901, 0.5276], ["O", 0.6193, 0.6206, 0.982], ["O", 0.5417, 0.9042, 0.7996], ["Tm", 0.2728, 0.776, 0.9241], ["O", 0.2012, 0.5127, 0.6593], ["O", 0.1911, 0.6759, 0.8653], ["Tm", 0.0951, 0.4635, 0.7189], ["O", 0.008, 0.4293, 0.4832], ["Tm", 0.81, 0.9976, 0.8732], ["O", 0.7544, 0.994, 0.5713], ["O", 0.4973, 0.9749, 0.6314], ["Tm", 0.2986, 0.3934, 0.9121], ["N", 0.0121, 0.9253, 0.8588], ["O", 0.7699, 0.3174, 0.5], ["O", 0.1423, 0.6443, 0.7471], ["Tm", 0.5936, 0.7343, 0.77], ["O", 0.3463, 0.1046, 0.5575], ["N", 0.2737, 0.2066, 0.8893], ["Tm", 0.14, 0.1346, 0.5445], ["O", 0.4606, 0.2708, 0.7924], ["O", 0.5021, 0.3266, 0.6962], ["Tm", 0.3571, 0.6156, 0.8223], ["Tm", 0.709, 0.5636, 0.8627], ["O", 0.3116, 0.7769, 0.7847], ["O", 0.7026, 0.558, 0.7927], ["Tm", 0.5423, 0.1408, 0.6673], ["Tm", 0.5479, 0.8495, 0.8691], ["O", 0.9302, 0.4208, 0.7599], ["Tm", 0.8382, 0.9643, 0.7417], ["N", 0.1091, 0.9911, 0.5934], ["N", 0.6421, 0.1119, 0.4777], ["N", 0.0511, 0.2689, 0.8319], ["Tm", 0.4012, 0.0716, 0.9101], ["O", 0.5782, 0.0536, 0.8719], ["O", 0.4396, 0.6248, 0.6561], ["N", 0.6405, 0.5881, 0.5988], ["O", 0.0426, 0.2921, 0.6773], ["N", 0.2841, 0.1563, 0.6652], ["Tm", 0.7251, 0.2583, 0.9255], ["Tm", 0.5654, 0.7835, 0.6449], ["Tm", 0.8683, 0.6111, 0.7594], ["Tm", 0.4277, 0.7454, 0.522], ["O", 0.2616, 0.8106, 0.4902], ["O", 0.9595, 0.9495, 0.679], ["N", 0.5946, 0.6406, 0.4801], ["Tm", 0.9426, 0.3577, 0.543], ["Tm", 0.202, 0.4582, 0.507], ["O", 0.9477, 0.1418, 0.7415], ["Tm", 0.4174, 0.289, 0.5501], ["O", 0.2354, 0.3725, 0.7529], ["N", 0.2439, 0.8596, 0.6901]]}, "structure_after_r2scan": {"lattice_angstrom": [[10.88, 0.0, 0.0], [0.0, 10.88, 0.0], [0.0, 0.0, 30.326]], "sites_fractional": [["Si", 0.042, 0.0093, 0.4472], ["Si", 0.2398, 0.2273, 0.4426], ["Si", 0.0224, 0.5139, 0.4384], ["Si", 0.2195, 0.7342, 0.4458], ["Si", 0.5337, 0.0144, 0.4533], ["Si", 0.7206, 0.2393, 0.457], ["Si", 0.5236, 0.5097, 0.4583], ["Si", 0.6968, 0.7363, 0.4527], ["Si", 0.1324, 0.372, 0.3969], ["Si", 0.3872, 0.1169, 0.4053], ["Si", 0.1304, 0.8747, 0.3974], ["Si", 0.3747, 0.6167, 0.41], ["Si", 0.623, 0.3756, 0.407], ["Si", 0.8771, 0.129, 0.4107], ["Si", 0.6201, 0.8763, 0.4019], ["Si", 0.8588, 0.6259, 0.4064], ["Si", 0.9953, 0.2456, 0.359], ["Si", 0.2581, 0.0026, 0.3572], ["Si", 0.9922, 0.748, 0.3591], ["Si", 0.2578, 0.5034, 0.3576], ["Si", 0.5, 0.2518, 0.3598], ["Si", 0.7553, 0.0024, 0.3608], ["Si", 0.4946, 0.7454, 0.3603], ["Si", 0.7462, 0.496, 0.3595], ["Si", 0.125, 0.125, 0.3139], ["Si", 0.375, 0.375, 0.3139], ["Si", 0.125, 0.625, 0.3139], ["Si", 0.375, 0.875, 0.3139], ["Si", 0.625, 0.125, 0.3139], ["Si", 0.875, 0.375, 0.3139], ["Si", 0.625, 0.625, 0.3139], ["Si", 0.875, 0.875, 0.3139], ["Si", 0.0, 0.0, 0.2691], ["Si", 0.25, 0.25, 0.2691], ["Si", 0.0, 0.5, 0.2691], ["Si", 0.25, 0.75, 0.2691], ["Si", 0.5, 0.0, 0.2691], ["Si", 0.75, 0.25, 0.2691], ["Si", 0.5, 0.5, 0.2691], ["Si", 0.75, 0.75, 0.2691], ["Si", 0.125, 0.375, 0.2242], ["Si", 0.375, 0.125, 0.2242], ["Si", 0.125, 0.875, 0.2242], ["Si", 0.375, 0.625, 0.2242], ["Si", 0.625, 0.375, 0.2242], ["Si", 0.875, 0.125, 0.2242], ["Si", 0.625, 0.875, 0.2242], ["Si", 0.875, 0.625, 0.2242], ["Si", 0.0, 0.25, 0.1794], ["Si", 0.25, 0.0, 0.1794], ["Si", 0.0, 0.75, 0.1794], ["Si", 0.25, 0.5, 0.1794], ["Si", 0.5, 0.25, 0.1794], ["Si", 0.75, 0.0, 0.1794], ["Si", 0.5, 0.75, 0.1794], ["Si", 0.75, 0.5, 0.1794], ["Si", 0.125, 0.125, 0.1345], ["Si", 0.375, 0.375, 0.1345], ["Si", 0.125, 0.625, 0.1345], ["Si", 0.375, 0.875, 0.1345], ["Si", 0.625, 0.125, 0.1345], ["Si", 0.875, 0.375, 0.1345], ["Si", 0.625, 0.625, 0.1345], ["Si", 0.875, 0.875, 0.1345], ["Si", 0.999, 0.9983, 0.0912], ["Si", 0.2488, 0.2538, 0.0894], ["Si", 0.9968, 0.5035, 0.0885], ["Si", 0.2469, 0.7545, 0.0894], ["Si", 0.501, 0.9994, 0.0865], ["Si", 0.7501, 0.2477, 0.0891], ["Si", 0.5, 0.5004, 0.0918], ["Si", 0.7456, 0.7553, 0.0879], ["Si", 0.1269, 0.3842, 0.0435], ["Si", 0.369, 0.1267, 0.0433], ["Si", 0.1159, 0.8743, 0.0439], ["Si", 0.3857, 0.6368, 0.0486], ["Si", 0.6189, 0.3724, 0.0463], ["Si", 0.8718, 0.1147, 0.0459], ["Si", 0.6305, 0.882, 0.038], ["Si", 0.8713, 0.6292, 0.0428], ["Si", 0.0117, 0.2292, 0.0062], ["Si", 0.2153, 0.0246, 0.0015], ["Si", 0.9739, 0.7754, 0.9953], ["Si", 0.2821, 0.503, 0.004], ["Si", 0.475, 0.273, 0.9996], ["Si", 0.7825, 0.9812, 0.9906], ["Si", 0.5203, 0.7323, 0.9967], ["Si", 0.7166, 0.5186, 0.0026], ["Tm", 0.7345, 0.7458, 0.5636], ["O", 0.4956, 0.7976, 0.7122], ["Tm", 0.1207, 0.7863, 0.8103], ["O", 0.3191, 0.5805, 0.5366], ["Tm", 0.8124, 0.5619, 0.643], ["O", 0.5272, 0.6507, 0.8516], ["O", 0.0132, 0.8918, 0.7614], ["O", 0.7063, 0.4788, 0.6942], ["O", 0.7478, 0.7846, 0.8768], ["O", 0.9508, 0.6113, 0.6915], ["O", 0.942, 0.2859, 0.963], ["O", 0.7656, 0.8224, 0.4916], ["Tm", 0.3656, 0.9379, 0.7487], ["O", 0.9703, 0.657, 0.8206], ["O", 0.2956, 0.2899, 0.4872], ["Tm", 0.0648, 0.2054, 0.9031], ["Tm", 0.3518, 0.2354, 0.731], ["Tm", 0.8429, 0.2725, 0.8204], ["O", 0.4565, 0.5727, 0.7599], ["Tm", 0.9748, 0.4926, 0.9532], ["N", 0.112, 0.6279, 0.4636], ["O", 0.9114, 0.5465, 0.8917], ["O", 0.2632, 0.5671, 0.9561], ["O", 0.3836, 0.4053, 0.607], ["O", 0.555, 0.8204, 0.5686], ["Tm", 0.9404, 0.7535, 0.8905], ["O", 0.7429, 0.1565, 0.6655], ["Tm", 0.7659, 0.2008, 0.598], ["O", 0.7713, 0.7847, 0.6318], ["O", 0.5207, 0.234, 0.9502], ["O", 0.5087, 0.4228, 0.5031], ["N", 0.8134, 0.3922, 0.5985], ["Tm", 0.1056, 0.0926, 0.7024], ["Tm", 0.2993, 0.5957, 0.6071], ["O", 0.7674, 0.7789, 0.7435], ["O", 0.5735, 0.2149, 0.5854], ["Tm", 0.2003, 0.3249, 0.6349], ["N", 0.0073, 0.9336, 0.4942], ["O", 0.3031, 0.7916, 0.585], ["N", 0.1454, 0.3404, 0.5624], ["Tm", 0.5333, 0.0165, 0.5604], ["O", 0.7694, 0.4527, 0.9582], ["O", 0.4828, 0.9342, 0.495], ["O", 0.4583, 0.7724, 0.9507], ["Tm", 0.593, 0.1064, 0.7999], ["O", 0.8659, 0.1826, 0.8871], ["N", 0.8787, 0.8734, 0.9698], ["Tm", 0.261, 0.2597, 0.819], ["O", 0.9605, 0.7769, 0.5658], ["O", 0.2717, 0.9631, 0.9574], ["N", 0.2241, 0.0918, 0.7678], ["Tm", 0.542, 0.4633, 0.6465], ["O", 0.3708, 0.3825, 0.9878], ["Tm", 0.072, 0.4879, 0.8486], ["O", 0.9289, 0.1673, 0.5481], ["O", 0.1376, 0.126, 0.464], ["Tm", 0.5847, 0.4107, 0.7576], ["O", 0.7144, 0.2668, 0.7641], ["Tm", 0.0565, 0.7854, 0.703], ["Tm", 0.289, 0.9719, 0.6308], ["Tm", 0.9132, 0.9296, 0.6131], ["O", 0.362, 0.892, 0.8815], ["O", 0.7091, 0.3676, 0.8666], ["O", 0.1095, 0.4019, 0.9145], ["O", 0.0415, 0.6972, 0.9547], ["Tm", 0.0366, 0.067, 0.8044], ["Tm", 0.3287, 0.6719, 0.7155], ["Tm", 0.6827, 0.4719, 0.543], ["O", 0.5045, 0.0793, 0.7324], ["O", 0.732, 0.0664, 0.9508], ["N", 0.7967, 0.0604, 0.8078], ["O", 0.2777, 0.4457, 0.8481], ["Tm", 0.8291, 0.03, 0.5076], ["O", 0.1149, 0.132, 0.9837], ["Tm", 0.9421, 0.7222, 0.4959], ["Tm", 0.1405, 0.8474, 0.549], ["Tm", 0.8483, 0.2863, 0.711], ["O", 0.8328, 0.5875, 0.5279], ["O", 0.6177, 0.6204, 0.9847], ["O", 0.5415, 0.9023, 0.7992], ["Tm", 0.2673, 0.7746, 0.925], ["O", 0.2022, 0.5162, 0.662], ["O", 0.1918, 0.6728, 0.8656], ["Tm", 0.0939, 0.4626, 0.7211], ["O", 0.0095, 0.4274, 0.4824], ["Tm", 0.8074, 0.9981, 0.8752], ["O", 0.752, 0.9963, 0.5708], ["O", 0.4958, 0.976, 0.631], ["Tm", 0.3049, 0.3896, 0.9139], ["N", 0.0115, 0.9244, 0.8599], ["O", 0.7692, 0.3138, 0.5009], ["O", 0.1373, 0.6465, 0.7494], ["Tm", 0.5921, 0.7333, 0.7683], ["O", 0.3444, 0.1064, 0.5579], ["N", 0.2753, 0.2042, 0.8914], ["Tm", 0.1392, 0.1389, 0.5434], ["O", 0.4635, 0.272, 0.7931], ["O", 0.5046, 0.3242, 0.6961], ["Tm", 0.3586, 0.6087, 0.8216], ["Tm", 0.7106, 0.5649, 0.8633], ["O", 0.3152, 0.7736, 0.7849], ["O", 0.7031, 0.5586, 0.7935], ["Tm", 0.542, 0.14, 0.6682], ["Tm", 0.5462, 0.8467, 0.8679], ["O", 0.9293, 0.42, 0.7613], ["Tm", 0.8353, 0.9648, 0.7421], ["N", 0.1081, 0.9942, 0.5933], ["N", 0.6413, 0.1119, 0.4766], ["N", 0.0531, 0.2695, 0.8341], ["Tm", 0.4046, 0.07, 0.9126], ["O", 0.5799, 0.0483, 0.8727], ["O", 0.4361, 0.6265, 0.655], ["N", 0.6387, 0.5909, 0.599], ["O", 0.0437, 0.2941, 0.6797], ["N", 0.2858, 0.1575, 0.6661], ["Tm", 0.7312, 0.2636, 0.9282], ["Tm", 0.5627, 0.7826, 0.6432], ["Tm", 0.8696, 0.6119, 0.7608], ["Tm", 0.4279, 0.7464, 0.522], ["O", 0.2613, 0.8097, 0.49], ["O", 0.9584, 0.951, 0.6793], ["N", 0.5954, 0.6403, 0.4794], ["Tm", 0.9425, 0.3652, 0.544], ["Tm", 0.2044, 0.4588, 0.5046], ["O", 0.9474, 0.1394, 0.7423], ["Tm", 0.4127, 0.2917, 0.5508], ["O", 0.2369, 0.3763, 0.7555], ["N", 0.2395, 0.8618, 0.6912]]}, "definitions": "The barrier for holes is the channel's valence edge less the insulator's, and that for electrons is the insulator's conduction edge less the channel's. By our own rule, the glass's valence edge passes over one filled level for every 20 anions, which in oxides usually puts it 0.2 to 0.7 eV under the highest, and with nitrogen can put it further. Its conduction edge passes over up to as many empty levels that are spread over fewer than ten atoms.", "run_times": ["r²SCAN and HSE06 on the channel's crystal in our DFT code (8 atoms): 26 s on 16 vCPUs (Intel Xeon).", "melt, quench and vibrations of the glass with PET-MAD, 6 runs (97 atoms): 1,436 to 1,879 s each on 4 vCPUs (AMD EPYC, Intel Xeon).", "r²SCAN relaxation of the glass in our DFT code, 6 runs (97 atoms): 157 to 690 s each on 16 vCPUs (AMD EPYC, Intel Xeon).", "levels of the glass in our DFT code, once with HSE06 and twice with dielectric-dependent PBE0, 6 runs (97 atoms): 220 to 539 s each on 16 vCPUs (AMD EPYC, Intel Xeon).", "melt and quench of the insulator on the channel with PET-MAD, 10 runs (216 atoms): 531 to 3,846 s each on 16 vCPUs (AMD EPYC, Intel Xeon).", "r²SCAN relaxation of the stack in our DFT code, 10 runs (216 atoms): 130 to 386 s each on 16 vCPUs (AMD EPYC, Intel Xeon)."]}